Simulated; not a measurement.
{"formula": "HfVSb", "space_group": "I4/mmm", "property": "electric field gradients and quadrupole couplings", "method": {"name": "r²SCAN", "program": "dft", "known_error": "In our tests on 74 crystals, none a known magnet or with a U, 83 quadrupole couplings lay typically 10% from the measured ones, but small ones can be far off, and in four salts with nearly degenerate d orbitals Fe's Mössbauer splittings were mostly 1.6 to 3 times too large."}, "notes": ["The gradients are for atoms at rest. Vzz is the tensor's principal value of largest size. A coupling is the size of eQVzz/h, for the isotope's tabulated quadrupole moment Q (Stone, IAEA, INDC(NDS)-0833, 2021).", "Spin–orbit coupling is left out, which can move the gradients at and beside Hf and Sb. In our tests it moved some heavy elements' by next to nothing, and Bi's in Bi₂Se₃ by over half.", "The gradients are those of the magnetic state, whose order, uneven filling of the orbitals or slight distortion can give a site a gradient or an asymmetry that the structure's symmetry forbids. Where it makes a site's atoms differ, the largest is given. An NQR line leaves out the hyperfine field of that order, which would split it."], "caution": "Some of these results are doubtful; see the notes after them.", "values": {"sites": {"Hf": {"Vzz_1e21_V_per_m2": -17.6, "asymmetry": 0.0, "isotope": "177Hf", "quadrupole_coupling_size_MHz": 1436, "highest_NQR_line_MHz": 308}, "V": {"Vzz_1e21_V_per_m2": -2.55, "asymmetry": 0.15, "isotope": "51V", "quadrupole_coupling_size_MHz": 3.21, "highest_NQR_line_MHz": 0.685}, "Sb": {"Vzz_1e21_V_per_m2": 0.14, "asymmetry": 0.0, "Vzz_axis": "along c (towards a neighbouring Hf)", "isotope": "121Sb", "quadrupole_coupling_size_MHz": 1.86, "highest_NQR_line_MHz": 0.559}}}, "structure": {"cell": {"a": 4.031, "c": 14.268}, "sites": [["Hf", "4e", 0, 0, 0.1636], ["V", "4c", 0, 0.5, 0], ["Sb", "4e", 0, 0, 0.367]], "relaxed_in": "r²SCAN", "starting_structure": "a guess, made by putting other elements into a structure that a learned potential had relaxed, and scaling its cell"}, "ground_state": {"method": "r²SCAN", "program": "dft", "energy_above_hull_meV_per_atom": 12, "magnetic_order": "antiferromagnetic"}, "notes_on_the_results": {"notes": ["By Löwdin's projections, Sb's p orbital along the axis of Vzz holds 1.29 electrons, and the two across it 1.25 each on average. These counts move charge from anions to cations, so they compare only between sites with like neighbours, and to about 0.03 electron. In our tests an imbalance of under 0.2 electron followed the gradient poorly.", "At Hf and V, a coarser mesh of k-points may change the gradient by up to a quarter, or by 0.04 × 10²¹ V/m² where it is small.", "The remaining notes are on the crystal's structure and ground state.", "Only some starts reach its moments, and DFT often gives such a metal moments that the real one lacks, so this one's may not be real."]}, "run_times": {"this_property": ["r²SCAN single point with electric field gradients, 2 runs (6 atoms, spin-polarised): 73 s (1,728 k-points) and 80 s (3,200 k-points) on 16 vCPUs (AMD EPYC).", "r²SCAN single point (6 atoms, 800 k-points, spin-polarised): 1.9 min on 4 vCPUs (AMD EPYC).", "Together these used 48 vCPU-minutes."]}}